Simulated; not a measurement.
{"formula": "SrHfVO5", "space_group": "C2/c", "property": "magnetic ordering temperature, exchange couplings and magnons", "method": {"name": "r²SCAN+U (U = 1 eV on V) fit to collinear orders' energies, with a classical Monte Carlo", "program": "The DFT code and UppASD 6.0.2", "known_error": "On oxides and fluorides with a U it was mostly too low, and came within a quarter of the measured ordering temperature for 7 of 9 in our first test but only 1 of 11 in a second, where it gave 0.1 to 2 times the measured one, and it was far too high for a ferromagnetic iodide."}, "notes": ["These values belong to the calculated collinear order, which may well not be the real one, and another order would have others.", "The couplings are from the energies of collinear orders, with the relaxed crystal held. 16 runs were made, in cells of up to 32 atoms. The k-meshes have 48 to 100 points.", "The model leaves out anisotropy, which can hold a collinear order against a small gain.", "The Curie–Weiss temperature is much rougher than an ordering temperature, and can have the wrong sign where couplings compete.", "A coupling's neighbours are the number of such pairs that an atom of its first site has, on average.", "With the same couplings, quantum spins S would have mean-field and Curie–Weiss temperatures (S + 1)/S times as large as these classical ones.", "With a U the couplings and magnons may still be too strong. Classical spins order too low, which can hide that in the temperature.", "The values leave out spin–orbit coupling.", "The remaining notes are on the crystal's structure and ground state.", "r²SCAN+U can choose the wrong magnetic order, or give one to a crystal that really has none.", "A U can give moments to a compound with one d electron that really has none, as it does the metal SrVO₃, and VO₂, whose ions really pair."], "caution": "The crystal's structure or ground state is in some doubt; see the notes after the results.", "values": {"curie_temperature_K": null, "mean_field_temperature_K": null, "curie_weiss_temperature_K": 3.5, "model_keeps_the_order": false, "magnon_bandwidth_meV": null, "mean_spins_with_what_they_induce_μB": {"V": 1.0}, "chief_couplings": [{"pair": "V–V", "distance_Å": 4.24, "neighbours": 2, "J_meV": 0.36}, {"pair": "V–V", "distance_Å": 5.07, "neighbours": 2, "J_meV": -0.11}, {"pair": "V–V", "distance_Å": 5.85, "neighbours": 4, "J_meV": 0.23}, {"pair": "V–V", "distance_Å": 6.13, "neighbours": 2, "J_meV": 0.06}, {"pair": "V–V", "distance_Å": 6.86, "neighbours": 2, "J_meV": 0.02}, {"pair": "V–V", "distance_Å": 7.15, "neighbours": 2, "J_meV": -0.34}]}, "structure": {"cell": {"a": 6.863, "b": 9.468, "c": 7.537, "beta": 112.28}, "sites": [["Sr", "4e", 0, 0.3279, 0.25], ["Hf", "4a", 0, 0, 0], ["V", "4e", 0, 0.6792, 0.25], ["O", "4e", 0, 0.0733, 0.25], ["O", "8f", 0.0953, 0.2053, 0.61], ["O", "8f", 0.1785, 0.4412, 0.915]], "relaxed_in": "r²SCAN+U (U = 1 eV on V)", "starting_structure": "a calculated one from the Alexandria database"}, "ground_state": {"method": "r²SCAN+U", "program": "dft", "energy_above_hull_meV_per_atom": 66, "magnetic_order": "ferromagnetic", "kind_of_order_is_decided_in_this_method": false}, "notes_on_the_results": {"notes": ["They are fitted to E = −Σ J e·e over pairs of unit vectors, so a positive J favours parallel spins. There are 7 couplings, out to 7.5 Å, which take in those of longer bonds. Of the couplings, 1 is too small to tell from none, and taken as none. The fit has no separate term for one bond within that reach, at 7.29 Å, so its coupling is either missing or taken in by others. The fit misses the energies by 0.00 meV per spin, where those energies span 1.8 meV per spin.", "All of one atom's couplings add up to: V +0.90 meV.", "Cooled in UppASD, the model ends in a spiral with a period of about 11 Å, 0.13 meV per spin below this order. That gain is 22.5% of the cooled state's energy. In that state the V–V pairs at 4.24 Å that are parallel in this order have a mean cosine of +0.16, and the V–V pairs at 7.15 Å that are parallel in this order have a mean cosine of −0.59.", "In a classical Monte Carlo (UppASD) the cooled state orders at 2.1 K, against 4.5 K in mean field. Since that state isn't the collinear order that was calculated, neither of its temperatures is given as a value.", "The remaining notes are on the crystal's structure and ground state.", "The magnetic order is undecided, since the lowest states are too close to rank with confidence.", "The gap depends on the order: in r²SCAN+U and on the same k-points, another state, with opposed spins and no net moment, has a gap that is 0.31 eV wider."]}, "run_times": {"this_property": ["r²SCAN+U single point, 16 runs (spin-polarised): from 12 s (16 atoms, 100 k-points) to 44 s (32 atoms, 60 k-points) on 16 vCPUs (AMD EPYC), summing to 8.3 min.", "UppASD, classical Heisenberg Monte Carlo temperature scan with the model's ground state (2 spins and 14 couplings per cell, supercells of some thousands of spins): 26 s on 16 vCPUs (AMD EPYC).", "Together these used 2.3 vCPU-hours."]}}